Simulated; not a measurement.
{"formula": "Hf2Ru3Sb2", "space_group": "R3m", "property": "large polarons", "method": {"name": "r²SCAN, by Fröhlich's model and Feynman's solution of it, from the band masses, the Born charges and the vibrations at Γ", "program": "dft", "known_error": "In our tests on six simple semiconductors and halides, the electrons' coupling lay within 20% of the value that follows from measurements in five (listed by Devreese, arXiv:cond-mat/0004497) and was half of it in CuCl (whose measured phonon we took from memory), and holes, edges of d or f bands and compounds of Pb, Bi or Po weren't tested."}, "notes": ["Spin–orbit coupling is left out. Where an edge is made of the levels of Hf or Sb, other than s levels, it can change that carrier's mass severalfold, and the other values change with the mass.", "Masses are in electron masses, at the polar phonons' energy from each band edge, and α is the Fröhlich coupling. The model leaves out short-range forces, which can trap a carrier whatever its α.", "Here k is in the reciprocal vectors of the cell that is given."], "caution": "Some of these results are doubtful; see the notes after them.", "values": {"electron_frohlich_coupling": null, "electron_polaron_binding_meV": null, "electron_polaron_mass_m_e": null, "hole_frohlich_coupling": 0.257, "hole_polaron_binding_meV": 8.0, "hole_polaron_mass_m_e": 0.41, "mean_longitudinal_polar_phonon_meV": 31}, "structure": {"cell": {"a": 4.481, "c": 21.853}, "sites": [["Hf", "3a", 0, 0, 0], ["Hf", "3a", 0, 0, 0.4928], ["Ru", "3a", 0, 0, 0.1245], ["Ru", "3a", 0, 0, 0.6189], ["Ru", "3a", 0, 0, 0.8731], ["Sb", "3a", 0, 0, 0.2517], ["Sb", "3a", 0, 0, 0.7433]], "relaxed_in": "r²SCAN", "starting_structure": "a calculated one from the Open Quantum Materials Database"}, "ground_state": {"method": "r²SCAN", "program": "dft", "energy_above_hull_meV_per_atom": 0, "magnetic_order": "none"}, "notes_on_the_results": {"notes": ["ε∞ is 22.96 and ε₀ is 42.1, and 1/ε∞ − 1/ε₀, as a mean over directions, is 0.0198. The longitudinal polar modes that screen most lie at about 32 meV.", "Electrons, at a point near k = (0.23, 0.38, 1): the conductivity mass is 1.9, and α uses ⟨√m⟩² = 2.0. Summed over the polar modes, α is 0.59, and with a mean phonon of 31 meV the length √(ħ/2mω) is 7.9 Å. The polaron is bound by 18.3 meV, and its mass is 2.2. With the band's anisotropy, the coupling adds to the polaron's mass, to first order, as α = 0.75 would in a round band. By direction and band, the masses run from about 1.0 to 15 or more, so one mass stands for them only roughly. None of these numbers for the electrons counts as a value, since in some directions their band turns back short of the energy at which its mass is fitted, so that the fitted masses jump from one direction to the next, and since in r²SCAN another valley at a point near k = (0.33, 0, 1.18), or a flat stretch of the band, lies within 0.05 eV of their edge, and the model leaves that out.", "Holes, at Γ: the conductivity mass is 0.39, and α uses ⟨√m⟩² = 0.38, over 3 bands. Summed over the polar modes, α is 0.26, and with a mean phonon of 31 meV the length √(ħ/2mω) is 18.0 Å. The polaron is bound by 8.0 meV, and its mass is 0.41. By direction and band, the masses run from about 0.11 to 0.83 or more, so one mass stands for them only roughly.", "Each band within 0.12 eV of an edge is calculated out to 0.4 Å⁻¹ from it, and interpolated smoothly between the calculated directions. The conductivity mass is from the carriers' mean squared speed in those bands, by Boltzmann's weights. Their kT is set to two fifths of the phonons' energy, so that a parabolic band's current would be carried at that energy.", "For the coupling and the range of masses, a band is taken as a parabola in each direction, which understates α and the polaron's mass where it flattens further out. Where it doesn't reach the phonons' energy, the parabola is fitted where it comes nearest to that, and is rough. In the coupling, a split-off band counts by its Boltzmann factor at 300 K, or is left out if it's over 0.04 eV away and flat in some direction. A polaron's mass is the conductivity mass times the factor that Feynman's whole solution gives for the ellipsoid that best fits its band.", "With so narrow a calculated gap, ε∞ and a light band's mass can be far off, and the polarons' values with them.", "The remaining notes are on the crystal's structure and ground state.", "Without spin–orbit coupling, a narrow gap in r²SCAN of a compound of Sb, Te, Hg or Tl can be too wide as well as too narrow."]}, "run_times": {"this_property": ["r²SCAN DFPT Γ-point phonons, permittivity and Born charges with their ground state (7 atoms, 196 k-points, further k-points of its own for the field's response): 52 s on 16 vCPUs (AMD EPYC).", "r²SCAN single point with band energies, 6 runs (7 atoms, 196 k-points): from 11 s (bands at 1 k-point) to 36 s (bands at 197 k-points) on 4 vCPUs (AMD EPYC), summing to 2.0 min.", "Together these used 22 vCPU-minutes."]}}